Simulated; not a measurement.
{"formula": "YSbS", "space_group": "P4/nmm", "property": "Mössbauer parameters", "of": {"nucleus": "121Sb"}, "method": {"name": "r²SCAN", "program": "dft", "known_error": "In our tests its isomer shifts missed 16 measured ones by 0.5 mm/s on average, and its quadrupole couplings missed 83 measured ones of various elements, three of them Sb's, by 10% in the median."}, "notes": ["The parameters are for atoms at rest. Velocities are for the γ ray of 37.13 keV. The coupling is eQVzz, for the ground level's tabulated quadrupole moment Q of −543 mb (Stone, IAEA, INDC(NDS)-0833, 2021).", "The isomer shift is against InSb, from the density at the nucleus by a straight line that is fitted to the measured shifts of 16 sites. In our tests that line put InSb itself at +0.47 mm/s, and not at zero. How well it ranks similar crystals hasn't been tested.", "Spin–orbit coupling is left out, which can move the gradients at and beside Sb. In our tests it moved some heavy elements' by next to nothing, and Bi's in Bi₂Se₃ by over half."], "values": {"sites": {"Sb": {"isomer_shift_mm_per_s": -0.91, "quadrupole_coupling_mm_per_s": 15.9, "Vzz_1e21_V_per_m2": -36.3, "asymmetry": 0, "Vzz_axis": "along c"}}}, "structure": {"origin_choice": 2, "cell": {"a": 4.07, "c": 8.654}, "sites": [["Y", "2c", 0.25, 0.25, 0.3076], ["Sb", "2a", 0.75, 0.25, 0], ["S", "2c", 0.25, 0.25, 0.6251]], "relaxed_in": "r²SCAN", "starting_structure": "a calculated one from the Alexandria database"}, "ground_state": {"method": "r²SCAN", "program": "dft", "energy_above_hull_meV_per_atom": 47, "magnetic_order": "none"}, "notes_on_the_results": {"notes": ["By Löwdin's projections, Sb's valence shell holds 1.63 s and 3.46 p electrons, of which the p orbital along the axis of Vzz holds 1.43 electrons, and the two across it 1.01 each on average. These counts move charge from anions to cations, so they compare only between sites with like neighbours, and to about 0.03 electron. In our tests such counts followed large changes of a gradient, but not always those of about 10%. In a few test crystals an s electron was worth about −19 mm/s of shift, and a p electron +1."]}, "run_times": {"this_property": ["r²SCAN single point with electric field gradients (6 atoms, 2,700 k-points): 10 s on 16 vCPUs (Intel Xeon).", "r²SCAN single point with electric field gradients (6 atoms, 1,210 k-points): 11 s on 4 vCPUs (AMD EPYC).", "r²SCAN single point (6 atoms, 576 k-points): 16 s on 4 vCPUs (Intel Xeon).", "Together these used 4.5 vCPU-minutes."]}}